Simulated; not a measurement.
{"formula": "Ca2Sn3", "space_group": "Cmce", "property": "relaxed structure and formation energy", "method": {"name": "r²SCAN", "program": "dft", "known_error": "On alloys and other crystals with few anions or none in our tests, it missed measured formation enthalpies by 0.05 eV per atom and volumes by 1.5% on average. Its competing phases and elements may have used any of our builds. Put on one zero, their energies agreed within 0.13 meV per atom in nine of ten, but about one magnetic run in fifty ended in another state."}, "notes": ["A learned potential took the relaxation's first steps, and DFT finished it. No distortion of lower symmetry was looked for, except any that an order of spins or orbitals brings, so the crystal may be unstable against one.", "The values with spin–orbit coupling rest on a further run, with no atom moved. All the others leave it out.", "The hull is built from a list of measured and predicted phases of these elements, in the same method. Most of those were relaxed by a learned potential and then loosely by DFT, which in a few left the potential's cell as it was.", "The states at the Fermi level are averaged over about 0.1 eV.", "A label such as Sn1 counts that element's sites, in the structure's order.", "The formation energy is relative to fcc Ca and grey Sn.", "r²SCAN puts grey tin, the reference for Sn, about 0.1 eV per atom too far below white tin, the metal (against the real difference in Mehl et al., arXiv:2010.07168). So a metal's formation energy can be about 0.1 eV too high for each Sn atom, as our fit to measured intermetallics also finds, with a wide scatter. That changes its energy above the hull only where elemental Sn is a competing phase."], "structure": {"cell": {"a": 6.63, "b": 10.609, "c": 8.406}, "sites": [["Ca", "8f", 0, 0.1503, 0.3958], ["Sn", "4a", 0, 0, 0], ["Sn", "8e", 0.25, 0.3868, 0.25]], "relaxed_in": "r²SCAN", "before_relaxation": {"source": "a calculated one from the Alexandria database", "space_group": "Cmce", "cell": {"a": 6.456, "b": 10.704, "c": 8.629}, "sites": [["Ca", "8f", 0, 0.1454, 0.3976], ["Sn", "4a", 0, 0, 0], ["Sn", "8e", 0.25, 0.3805, 0.25]]}}, "values": {"formation_energy_eV_per_atom": -0.491, "energy_above_hull_meV_per_atom": 137, "cohesive_energy_eV_per_atom": 3.28, "band_gap_eV": 0.0, "states_at_fermi_level_per_eV_per_atom": 0.44, "unenhanced_sommerfeld_coefficient_mJ_per_K2_per_mol_of_atoms": 1.04, "density_g_per_cm3": 4.9, "volume_Å3_per_atom": 29.57, "magnetic_order": "none", "formation_energy_with_spin_orbit_eV_per_atom": -0.493, "band_gap_with_spin_orbit_eV": 0.0, "states_at_fermi_level_with_spin_orbit_per_eV_per_atom": 0.43, "dimensions_of_bonding": 3, "is_polar": false, "nearest_neighbours_Å": {"Sn–Sn": 2.93, "Ca–Sn": 3.25}, "neighbours": {"Ca": "10 Sn at 3.25 to 3.81 Å and 1 Ca at 3.64 Å", "Sn1": "4 Sn at 2.93 Å and 8 Ca (2 at 3.69, 4 at 3.78 and 2 at 3.81 Å)", "Sn2": "4 Sn (2 at 2.93 and 2 at 3.32 Å) and 6 Ca (2 at 3.25, 2 at 3.43 and 2 at 3.47 Å)"}, "lowest_mixture_of_other_formulas": [{"formula": "CaSn2", "space_group": "R-3m", "share_of_atoms": 0.6, "formation_energy_eV_per_atom": -0.548, "structure_is_by_analogy": true}, {"formula": "CaSn", "space_group": "Cmcm", "share_of_atoms": 0.4, "formation_energy_eV_per_atom": -0.75, "structure_is_from": "the Materials Project"}], "energy_above_that_mixture_meV_per_atom": 137}, "notes_on_the_results": {"notes": ["Another structure of this formula, one from Alexandria in space group P4/mbm, lies 84 meV per atom below the crystal. That structure has a formation energy of −0.576 eV per atom and 29.2 Å³ per atom, and is listed with 10 atoms in its primitive cell. On its own mesh of k-points, that structure's gap is zero in r²SCAN.", "No moments survive from a start with parallel spins."]}, "run_times": {"relaxation_and_ground_state": ["The learned potential PET-MAD, first guess at the structure, which DFT may not use (10 atoms): 15 s on 4 vCPUs (Intel Xeon).", "r²SCAN single point, 4 runs (10 atoms): from 21 s (144 k-points, light settings) to 46 s (320 k-points) on 4 vCPUs (Intel Xeon), summing to 2.2 min.", "r²SCAN relaxation (10 atoms, 144 k-points, 5 steps): 15 s on 16 vCPUs (Intel Xeon).", "r²SCAN single point with band energies (10 atoms, 144 k-points, bands at 140 k-points): 27 s on 16 vCPUs (Intel Xeon).", "r²SCAN single point with density of states (10 atoms, 84 k-points, 672-point k-mesh for the density of states): 15 s on 16 vCPUs (Intel Xeon).", "r²SCAN+SOC single point with density of states (10 atoms, 84 k-points, 672-point k-mesh for the density of states): 24 s on 16 vCPUs (AMD EPYC).", "Together these used 32 vCPU-minutes."]}}